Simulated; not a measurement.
{"material": "ZrO2 with Ca on 3.12% of the cation sites and Mo on 3.12% of the cation sites, stress-free", "wanted": "its permittivity, stiffness and piezoelectric constants", "series": ["Fluorite oxides with 1 Ca on cation sites and 1 Mo on cation sites, in a cell of 32 formula units, stress-free: the host changes", "ZrO2 with 1 X on cation sites and 1 Mo on cation sites, in a cell of 32 formula units, stress-free: the element X changes", "ZrO2 with n Ca on cation sites and n Mo on cation sites, in a cell of 32 formula units, stress-free: the number n changes"], "method": "Plane-wave PAW DFT in our DFT code, at 0 K, in a neutral periodic cell of 32 formula units, Zr30CaMoO64, with a smooth cutoff centred at 570 eV (510 in HSE06). Structures were searched with the learned potential PET-MAD, and relaxed on the forces of r²SCAN+rVV10. The cations are in one fixed quasi-random arrangement. The search for the tetragonal phase leans against forms in which Hf and Zr lose their eighth bond, so such a form can lie lower. The cell's edges are relaxed and its angles held, but for the monoclinic one. Values in r²SCAN, PBEsol, LDA and HSE06 are each relaxed again in that functional, on its own lattice. Gaps are between the last filled and the first empty level on four k-points that include Γ, after a search for lower electronic states. Optical permittivities and Born charges are by perturbation theory, on k-points that our DFT code refines. The ions' harmonic response, the stiffness and the Berry phases are by finite differences on the k-point (¼, ¼, ¼), and in HSE06 on those four points.", "definitions": "Permittivities are relative and at fixed strain, stiffnesses are at fixed field, and piezoelectric constants are the proper ones. All are those of one domain, with no part from moving walls, hopping defects or a change of phase. Axes 1, 2 and 3 are x, y and z, which lie along or near each cell's a, b and c. In the polar phase a is the long axis, and c points along the polarisation as counted from the fluorite structure. The tetragonal phase has a cell like the fluorite's, and its fourfold axis is that of its largest shift, which is usually a. d33f is along c, with the plane across it clamped. A mean is a third of the trace. The effective polar frequency is that at which one vibration with all the Born charges' strength would give the ions' part of the permittivity. The shifts are means along axis 3, for a field or a strain along it, and linearity is tested only there. Coordinations are Hoppe's effective ones.", "known_errors": ["Mean errors of r²SCAN+rVV10 against measurements at room temperature, with marks that were set beforehand: monoclinic and polar fluorites' static permittivity, 17% on 4 values (mark 25%); bulk yttria-stabilised zirconia's static permittivity, 21% on 4 values (mark 20%) and 44% on 1 change with doping, which misses; doped tetragonal and cubic films' static permittivity, 41% on 6 values (mark 25%), which misses; yttria-stabilised zirconia's optical permittivity, 9% on 1 value (mark 10%).", "For HfO2 and its alloys alone, the sizes were off by these amounts: static permittivity −31 to +145% (8 values).", "For ZrO2 and its alloys alone, the sizes were off by these amounts: static permittivity −11 to +27% (6 values); optical permittivity +9% (1 value).", "Laboratories differ by up to about half on these permittivities. Stiffnesses, piezoelectric constants, strained films and uncompensated vacancies weren't checked against measurements.", "Against denser k-meshes, in one or two doped cells, the semilocal permittivities, stiffnesses and e33 moved by 0.2% at most, and the shears' e by under 2%, but the one k-point splits tetragonal HfO2's two equal principal values by up to 6%.", "In 16 polar cells VASP, along our DFT code's patterns of shifts, differed on average by 2.9% in the ions' part of ε33, 3.7% in e33 and 0.6% in C33.", "In 3 doped hafnias, the standard deviation between two or three quasi-random arrangements was 0 to 2% in the monoclinic phase's mean static permittivity, 1 to 5% in the polar one's, 18 to 39% in the tetragonal one's and 7 to 43% in e33.", "In 5 doped zirconias, the standard deviation between two or three quasi-random arrangements was 0 to 1% in the monoclinic phase's mean static permittivity, 1 to 10% in the polar one's, 2 to 7% in the tetragonal one's and 3 to 32% in e33."], "phases": {"polar orthorhombic (Pca2₁)": {"mean_static_permittivity": {"r²SCAN+rVV10": 26.6, "r²SCAN": 28.2, "PBEsol": 27.9, "LDA": 25.7, "HSE06": 26.7}, "static_permittivity_11_22_33": {"r²SCAN+rVV10": [22.3, 28.1, 29.3], "r²SCAN": [22.7, 30.0, 31.8], "PBEsol": [23.7, 30.2, 29.9], "LDA": [22.2, 27.7, 27.1], "HSE06": [21.6, 28.7, 29.7]}, "mean_optical_permittivity": {"r²SCAN+rVV10": 5.14, "r²SCAN": 5.1, "PBEsol": 5.62, "LDA": 5.61, "HSE06": 4.68}, "e33_C_per_m2": {"r²SCAN+rVV10": -1.86, "r²SCAN": -1.98, "PBEsol": -1.71, "LDA": -1.84, "HSE06": -1.74}, "e31_C_per_m2": {"r²SCAN+rVV10": -2.35, "r²SCAN": -3.17, "PBEsol": -2.16, "LDA": -1.53, "HSE06": -2.83}, "e32_C_per_m2": {"r²SCAN+rVV10": -2.15, "r²SCAN": -2.43, "PBEsol": -1.98, "LDA": -1.78, "HSE06": -2.07}, "e15_C_per_m2": {"r²SCAN+rVV10": -0.32, "r²SCAN": -0.44, "PBEsol": -0.31, "LDA": -0.2, "HSE06": -0.48}, "e24_C_per_m2": {"r²SCAN+rVV10": 0.77, "r²SCAN": 0.74, "PBEsol": 0.82, "LDA": 0.81, "HSE06": 0.52}, "d33_pm_per_V": {"r²SCAN+rVV10": -2.8, "r²SCAN": -2.6, "PBEsol": -2.6, "LDA": -3.6, "HSE06": -2.3}, "d31_pm_per_V": {"r²SCAN+rVV10": -5.1, "r²SCAN": -9.7, "PBEsol": -4.7, "LDA": -1.8, "HSE06": -9.6}, "d32_pm_per_V": {"r²SCAN+rVV10": -3.2, "r²SCAN": -3.4, "PBEsol": -3.1, "LDA": -2.8, "HSE06": -2.6}, "d15_pm_per_V": {"r²SCAN+rVV10": -3.8, "r²SCAN": -6.1, "PBEsol": -3.9, "LDA": -2.2, "HSE06": -7.9}, "d24_pm_per_V": {"r²SCAN+rVV10": 9.3, "r²SCAN": 9.1, "PBEsol": 10.6, "LDA": 9.8, "HSE06": 6.6}, "d33f_pm_per_V": {"r²SCAN+rVV10": -5.24, "r²SCAN": -5.63, "PBEsol": -4.95, "LDA": -5.15, "HSE06": -4.79}, "C11_C22_C33_GPa": {"r²SCAN+rVV10": [333, 367, 356], "r²SCAN": [282, 358, 355], "PBEsol": [327, 356, 346], "LDA": [377, 378, 357], "HSE06": [258, 366, 363]}, "C23_C13_C12_GPa": {"r²SCAN+rVV10": [118, 95, 126], "r²SCAN": [111, 74, 101], "PBEsol": [118, 99, 128], "LDA": [128, 120, 154], "HSE06": [114, 64, 93]}, "C44_C55_C66_GPa": {"r²SCAN+rVV10": [83, 82, 119], "r²SCAN": [81, 72, 112], "PBEsol": [78, 78, 113], "LDA": [83, 89, 124], "HSE06": [81, 61, 102]}, "Hill_bulk_and_shear_moduli_GPa": {"r²SCAN+rVV10": [192, 103], "r²SCAN": [172, 98], "PBEsol": [190, 98], "LDA": [212, 105], "HSE06": [166, 93]}, "gap_eV": {"r²SCAN+rVV10": 2.15, "r²SCAN": 2.19, "PBEsol": 1.87, "LDA": 1.85, "HSE06": 3.45}, "lattice_constants_A": {"r²SCAN+rVV10": [5.277, 5.064, 5.089], "r²SCAN": [5.296, 5.076, 5.104], "PBEsol": [5.261, 5.054, 5.077], "LDA": [5.215, 5.018, 5.036], "HSE06": [5.306, 5.065, 5.096]}, "what_explains_them_in_r²SCAN+rVV10": {"volume_per_cation_site_A3": 33.99, "density_g_per_cm3": 5.948, "by_element": {"Ca": {"coordination": 6.8, "bond_A": 2.302, "bader_charge_e": 1.58, "mean_born_charge_e": 2.6, "shift_against_O_pm_per_MV_per_cm": 0.97, "shift_against_O_pm_per_percent_of_strain": -1.79}, "Zr": {"coordination": 6.7, "bond_A": 2.143, "bader_charge_e": 2.69, "mean_born_charge_e": 5.39, "shift_against_O_pm_per_MV_per_cm": 0.98, "shift_against_O_pm_per_percent_of_strain": -1.27}, "Mo": {"coordination": 5.9, "bond_A": 1.956, "bader_charge_e": 2.85, "mean_born_charge_e": 6.47, "shift_against_O_pm_per_MV_per_cm": 1.13, "shift_against_O_pm_per_percent_of_strain": -1.71}, "O": {"coordination": 3.3, "bond_A": 2.134, "bader_charge_e": -1.33, "mean_born_charge_e": -2.67}}, "largest_shear_stress_that_the_held_shape_leaves_GPa": 0.4, "anions'_mean_polar_shift_A": 0.283, "effective_polar_frequency_per_cm": 296, "ions'_part_of_the_permittivity_33": {"linear": 24.2, "between fields of ±1 MV/cm": 24.3}, "with_the_ions_clamped": {"e33_C_per_m2": 0.65, "C33_GPa": 420}, "ions'_part_of_e33_C_per_m2": {"linear": -2.52, "between strains of ±0.5%": -2.52}}}, "tetragonal (P4₂/nmc)": {"mean_static_permittivity": {"r²SCAN+rVV10": 41.1, "r²SCAN": 45.5, "PBEsol": 43.9, "LDA": 36.5, "HSE06": 43.0}, "static_permittivity's_principal_values": {"r²SCAN+rVV10": [20.5, 49.1, 53.6], "r²SCAN": [20.3, 54.6, 61.6], "PBEsol": [22.3, 51.6, 57.9], "LDA": [24.0, 40.0, 45.5], "HSE06": [20.6, 50.6, 57.8]}, "mean_optical_permittivity": {"r²SCAN+rVV10": 5.11, "r²SCAN": 5.08, "PBEsol": 5.59, "LDA": 5.62, "HSE06": 4.72}, "Hill_bulk_and_shear_moduli_GPa": {"r²SCAN+rVV10": [185, 66]}, "gap_eV": {"r²SCAN+rVV10": 2.7, "r²SCAN": 2.75, "PBEsol": 2.4, "LDA": 2.28, "HSE06": 3.98}, "lattice_constants_A": {"r²SCAN+rVV10": [5.202, 5.098, 5.089], "r²SCAN": [5.229, 5.109, 5.101], "PBEsol": [5.178, 5.087, 5.077], "LDA": [5.103, 5.051, 5.038], "HSE06": [5.209, 5.093, 5.085]}, "share_of_Hf_and_Zr_with_eight_bonds_of_those_that_vacancies_allow": {"r²SCAN+rVV10": 1.0, "r²SCAN": 0.93, "PBEsol": 1.0, "LDA": 1.0, "HSE06": 0.93}, "what_explains_them_in_r²SCAN+rVV10": {"volume_per_cation_site_A3": 33.74, "density_g_per_cm3": 5.992, "by_element": {"Ca": {"coordination": 7.8, "bond_A": 2.347, "bader_charge_e": 1.59, "mean_born_charge_e": 2.53, "shift_against_O_pm_per_MV_per_cm": 1.74}, "Zr": {"coordination": 6.7, "bond_A": 2.153, "bader_charge_e": 2.7, "mean_born_charge_e": 5.46, "shift_against_O_pm_per_MV_per_cm": 1.92}, "Mo": {"coordination": 4.0, "bond_A": 1.796, "bader_charge_e": 2.81, "mean_born_charge_e": 5.74, "shift_against_O_pm_per_MV_per_cm": 1.2}, "O": {"coordination": 3.2, "bond_A": 2.134, "bader_charge_e": -1.33, "mean_born_charge_e": -2.69}}, "anions'_mean_tetragonal_shift_along_a_b_c_A": [0.25, 0.07, 0.03], "effective_polar_frequency_per_cm": 229, "ions'_part_of_the_permittivity_33": {"linear": 47.6, "between fields of ±1 MV/cm": 47.7}}}, "monoclinic (P2₁/c)": {"mean_static_permittivity": {"r²SCAN+rVV10": 20.6, "r²SCAN": 20.9, "PBEsol": 21.5, "LDA": 20.2, "HSE06": 20.1}, "static_permittivity's_principal_values": {"r²SCAN+rVV10": [16.6, 21.7, 23.4], "r²SCAN": [16.9, 22.0, 23.8], "PBEsol": [17.4, 22.5, 24.5], "LDA": [16.4, 21.2, 23.1], "HSE06": [16.5, 20.9, 22.9]}, "mean_optical_permittivity": {"r²SCAN+rVV10": 4.99, "r²SCAN": 4.93, "PBEsol": 5.42, "LDA": 5.42, "HSE06": 4.56}, "Hill_bulk_and_shear_moduli_GPa": {"r²SCAN+rVV10": [158, 90]}, "gap_eV": {"r²SCAN+rVV10": 2.08, "r²SCAN": 2.05, "PBEsol": 1.77, "LDA": 1.79, "HSE06": 3.19}, "lattice_constants_A": {"r²SCAN+rVV10": [5.281, 5.128, 5.235], "r²SCAN": [5.331, 5.156, 5.227], "PBEsol": [5.291, 5.13, 5.214], "LDA": [5.231, 5.086, 5.184], "HSE06": [5.332, 5.155, 5.196]}, "what_explains_them_in_r²SCAN+rVV10": {"angles_deg": [90.0, 90.0, 99.1], "volume_per_cation_site_A3": 35.0, "density_g_per_cm3": 5.777, "by_element": {"Ca": {"coordination": 6.8, "bond_A": 2.291, "bader_charge_e": 1.57, "mean_born_charge_e": 2.56, "shift_against_O_pm_per_MV_per_cm": 0.44}, "Zr": {"coordination": 6.7, "bond_A": 2.14, "bader_charge_e": 2.68, "mean_born_charge_e": 5.32, "shift_against_O_pm_per_MV_per_cm": 0.59}, "Mo": {"coordination": 5.9, "bond_A": 1.958, "bader_charge_e": 2.85, "mean_born_charge_e": 6.45, "shift_against_O_pm_per_MV_per_cm": 0.62}, "O": {"coordination": 3.4, "bond_A": 2.134, "bader_charge_e": -1.33, "mean_born_charge_e": -2.64}}, "largest_shear_stress_that_the_held_shape_leaves_GPa": 0.5, "effective_polar_frequency_per_cm": 342, "ions'_part_of_the_permittivity_33": {"linear": 16.6, "between fields of ±1 MV/cm": 16.6}}}}, "changes": {"from": "ZrO2, stress-free", "the polar phase's mean static permittivity": {"r²SCAN+rVV10": 1.6, "r²SCAN": 2.4, "PBEsol": 1.5, "LDA": 1.2, "HSE06": 1.9, "methods_agree_on_the_sign": "yes"}, "the polar phase's e33, in C/m²": {"r²SCAN+rVV10": -0.2, "r²SCAN": -0.5, "PBEsol": -0.15, "LDA": -0.06, "HSE06": -0.33, "methods_agree_on_the_sign": "yes"}, "the polar phase's d33 with its plane clamped, in pm/V": {"r²SCAN+rVV10": -0.81, "r²SCAN": -1.73, "PBEsol": -0.66, "LDA": -0.39, "HSE06": -1.23, "methods_agree_on_the_sign": "yes"}, "the tetragonal phase's mean static permittivity": {"r²SCAN+rVV10": -7.6, "r²SCAN": -11.3, "PBEsol": -7.6, "LDA": -3.7, "HSE06": -9.3, "methods_agree_on_the_sign": "yes"}, "the monoclinic phase's mean static permittivity": {"r²SCAN+rVV10": 0.8, "r²SCAN": 0.8, "PBEsol": 0.9, "LDA": 0.7, "HSE06": 0.9, "methods_agree_on_the_sign": "yes"}}, "r²SCAN+rVV10_structure_of_the_polar_phase": {"cell_A": [[10.553, 0.0, 0.0], [0.0, 10.127, 0.0], [0.0, 0.0, 10.178]], "fractional_positions": {"Ca": "0.9874 0.9922 0.9984", "Zr": "0.9829 0.9911 0.5010; 0.0170 0.7595 0.7502; 0.0135 0.7614 0.2492; 0.9861 0.4924 0.9994; 0.9864 0.4906 0.4991; 0.0182 0.2536 0.7462; 0.0167 0.2571 0.2473; 0.7670 0.9878 0.7516; 0.7665 0.9933 0.2511; 0.7389 0.7628 0.0088; 0.7342 0.7594 0.4997; 0.7655 0.4926 0.2484; 0.7312 0.2545 0.0036; 0.7371 0.2567 0.4979; 0.4855 0.9908 0.9992; 0.4843 0.9953 0.4998; 0.5094 0.7600 0.7456; 0.5148 0.7607 0.2498; 0.4838 0.4923 0.0017; 0.4835 0.4956 0.4979; 0.5158 0.2564 0.7529; 0.5136 0.2600 0.2519; 0.2636 0.9891 0.7521; 0.2640 0.9912 0.2479; 0.2339 0.7591 0.9994; 0.2322 0.7587 0.4975; 0.2665 0.4889 0.7500; 0.2641 0.4928 0.2501; 0.2318 0.2581 0.0030; 0.2365 0.2575 0.4983", "Mo": "0.7681 0.4885 0.7508", "O": "0.8622 0.8412 0.8684; 0.8830 0.8535 0.6235; 0.8656 0.8579 0.3779; 0.8726 0.8467 0.1327; 0.9281 0.5780 0.8059; 0.8106 0.5846 0.5830; 0.9300 0.5934 0.3252; 0.8163 0.5880 0.0665; 0.8530 0.3629 0.8659; 0.8854 0.3577 0.6253; 0.8639 0.3586 0.3735; 0.8847 0.3578 0.1204; 0.9268 0.0931 0.8034; 0.8122 0.0871 0.5656; 0.9327 0.0923 0.3231; 0.8090 0.0960 0.0798; 0.6169 0.8798 0.8743; 0.6333 0.8938 0.6244; 0.6153 0.8929 0.3761; 0.6309 0.8983 0.1256; 0.6898 0.6339 0.8085; 0.5654 0.6618 0.5682; 0.6831 0.6595 0.3207; 0.5700 0.6591 0.0694; 0.6190 0.3979 0.8716; 0.6482 0.3991 0.6334; 0.6148 0.3952 0.3788; 0.6321 0.3938 0.1263; 0.6787 0.1537 0.8257; 0.5662 0.1656 0.5709; 0.6803 0.1612 0.3218; 0.5609 0.1634 0.0690; 0.3676 0.8541 0.8736; 0.3833 0.8570 0.6237; 0.3647 0.8575 0.3742; 0.3870 0.8561 0.1232; 0.4359 0.5919 0.8207; 0.3162 0.5930 0.5719; 0.4324 0.5927 0.3210; 0.3187 0.5916 0.0707; 0.3677 0.3560 0.8744; 0.3910 0.3590 0.6240; 0.3651 0.3586 0.3747; 0.3820 0.3565 0.1256; 0.4340 0.0877 0.8180; 0.3167 0.0908 0.5706; 0.4336 0.0915 0.3214; 0.3173 0.0875 0.0677; 0.1246 0.8854 0.8678; 0.1323 0.8929 0.6228; 0.1138 0.8951 0.3750; 0.1414 0.8831 0.1305; 0.1777 0.6491 0.8226; 0.0640 0.6591 0.5691; 0.1808 0.6585 0.3216; 0.0621 0.6605 0.0667; 0.1122 0.3889 0.8745; 0.1382 0.3932 0.6234; 0.1150 0.3937 0.3745; 0.1335 0.4044 0.1241; 0.1834 0.1574 0.8207; 0.0667 0.1612 0.5673; 0.1854 0.1600 0.3215; 0.0743 0.1713 0.0784"}}, "run_times": ["one phase's search with PET-MAD, and its r²SCAN+rVV10 relaxations in our DFT code, 6 runs (96 atoms): 186 to 587 s each on 8 vCPUs (AMD EPYC, Intel Xeon).", "r²SCAN+rVV10 relaxations and responses to fields and strains, for 3 phases, in our DFT code (96 atoms): 2,401 s on 16 vCPUs (AMD EPYC).", "the phases relaxed again in r²SCAN, in our DFT code, with steps from PET-MAD (96 atoms): 172 s on 8 vCPUs (Intel Xeon).", "r²SCAN relaxations and responses to fields and strains, for 3 phases, in our DFT code (96 atoms): 2,884 s on 16 vCPUs (Intel Xeon).", "the phases relaxed again in PBEsol, in our DFT code, with steps from PET-MAD (96 atoms): 168 s on 8 vCPUs (Intel Xeon).", "PBEsol relaxations and responses to fields and strains, for 3 phases, in our DFT code (96 atoms): 930 s on 16 vCPUs (AMD EPYC).", "the phases relaxed again in LDA, in our DFT code, with steps from PET-MAD (96 atoms): 218 s on 8 vCPUs (AMD EPYC).", "LDA relaxations and responses to fields and strains, for 3 phases, in our DFT code (96 atoms): 773 s on 16 vCPUs (AMD EPYC).", "HSE06 relaxations and responses to fields and strains, for 3 phases, in our DFT code (96 atoms): 14,118 s on 16 vCPUs (Intel Xeon)."]}